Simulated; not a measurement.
{"series": "Responses to fields and strains: Hf0.5Zr0.5O2 with n Ti on cation sites, in a cell of 32 formula units, stress-free", "what_changes": "the number n", "about": "These values are gathered from the members' own records, and the series may have further members that aren't given here. A pair of members is compared in the methods that have both. The methods disagree on it if two put it in opposite orders, each by more than any stated margin, and it's otherwise too close to tell if one is within that margin. Signs are counted likewise. A percentage is null where the mean size is within the margin. Agreement between methods doesn't show that they're right.", "quantities": [{"quantity": "the polar phase's mean static permittivity", "methods_and_checks": ["DFT, for one domain at 0 K, from structures that the learned potential PET-MAD proposed. Each functional has its own relaxations. Against measurements, the static permittivity of stress-free cells in r²SCAN+rVV10 had errors of −31 to +145% (8 values) in HfO2 and its alloys and −11 to +27% (6 values) in ZrO2 and its alloys."], "members": [{"member": "n = 0 (Hf16Zr16O64)", "r²SCAN+rVV10": 22.9, "r²SCAN": 23.6, "PBEsol": 24.2, "LDA": 22.7, "HSE06": 22.7}, {"member": "n = 1 (Zr16Hf15TiO64)", "r²SCAN+rVV10": 24.1, "r²SCAN": 25.0, "PBEsol": 25.5, "LDA": 23.7, "HSE06": 23.9}, {"member": "n = 2 (Hf15Zr15Ti2O64)", "r²SCAN+rVV10": 25.2, "r²SCAN": 26.3, "PBEsol": 26.6, "LDA": 24.6, "HSE06": 25.0}, {"member": "n = 3 (Zr15Hf14Ti3O64)", "r²SCAN+rVV10": 27.0, "r²SCAN": 27.3, "PBEsol": 28.7, "LDA": 26.1, "HSE06": 26.1}, {"member": "n = 4 (Hf14Zr14Ti4O64)", "r²SCAN+rVV10": 27.7, "r²SCAN": 29.3, "PBEsol": 29.2, "LDA": 26.3, "HSE06": 31.9}, {"member": "n = 6 (Hf13Zr13Ti6O64)", "r²SCAN+rVV10": 30.3, "r²SCAN": 31.4, "PBEsol": 31.3, "LDA": 28.1, "HSE06": 30.2}, {"member": "n = 8 (Hf12Zr12Ti8O64)", "r²SCAN+rVV10": 33.0, "PBEsol": 33.9, "LDA": 30.2}, {"member": "n = 12 (Ti12Hf10Zr10O64)", "note": "No value in r²SCAN+rVV10. It relaxed to a structure nearer to the Pbcn phase."}], "agreement": {"margin": 0.3, "all methods": {"on_each_member's_sign": {"agree": 7, "disagree": 0}, "on_each_pair's_order": {"agree": 19, "disagree": 1, "too_close_to_tell": 1}}, "PBEsol against r²SCAN+rVV10": {"on_each_member's_sign": {"agree": 7, "disagree": 0}, "on_each_pair's_order": {"agree": 21, "disagree": 0}, "mean_difference": 1.31, "mean_absolute_difference_as_percent_of_the_mean_size": 4.8, "mean_absolute_difference_in_changes_between_members_as_percent_of_their_mean_size": 7.7}, "LDA against r²SCAN+rVV10": {"on_each_member's_sign": {"agree": 7, "disagree": 0}, "on_each_pair's_order": {"agree": 20, "disagree": 0, "too_close_to_tell": 1}, "mean_difference": -1.21, "mean_absolute_difference_as_percent_of_the_mean_size": 4.5, "mean_absolute_difference_in_changes_between_members_as_percent_of_their_mean_size": 27.0}, "r²SCAN against r²SCAN+rVV10": {"on_each_member's_sign": {"agree": 6, "disagree": 0}, "on_each_pair's_order": {"agree": 15, "disagree": 0}, "mean_difference": 0.95, "mean_absolute_difference_as_percent_of_the_mean_size": 3.6, "mean_absolute_difference_in_changes_between_members_as_percent_of_their_mean_size": 15.9}, "HSE06 against r²SCAN+rVV10": {"on_each_member's_sign": {"agree": 6, "disagree": 0}, "on_each_pair's_order": {"agree": 14, "disagree": 1}, "mean_difference": 0.433, "mean_absolute_difference_as_percent_of_the_mean_size": 3.7, "mean_absolute_difference_in_changes_between_members_as_percent_of_their_mean_size": 52.0}}}, {"quantity": "the polar phase's e33, in C/m²", "methods_and_checks": ["DFT, for one domain at 0 K, from structures that the learned potential PET-MAD proposed. Each functional has its own relaxations. Signs are for an axis along the polarisation, as counted from the fluorite structure. This quantity wasn't checked against measurements in HfO2 or ZrO2."], "members": [{"member": "n = 0 (Hf16Zr16O64)", "r²SCAN+rVV10": -1.52, "r²SCAN": -1.37, "PBEsol": -1.44, "LDA": -1.61, "HSE06": -1.35}, {"member": "n = 1 (Zr16Hf15TiO64)", "r²SCAN+rVV10": -1.66, "r²SCAN": -1.6, "PBEsol": -1.55, "LDA": -1.66, "HSE06": -1.55}, {"member": "n = 2 (Hf15Zr15Ti2O64)", "r²SCAN+rVV10": -1.8, "r²SCAN": -1.84, "PBEsol": -1.67, "LDA": -1.69, "HSE06": -1.71}, {"member": "n = 3 (Zr15Hf14Ti3O64)", "r²SCAN+rVV10": -2.42, "r²SCAN": -1.95, "PBEsol": -2.31, "LDA": -2.13, "HSE06": -1.73}, {"member": "n = 4 (Hf14Zr14Ti4O64)", "r²SCAN+rVV10": -2.23, "r²SCAN": -2.26, "PBEsol": -2.06, "LDA": -1.85, "HSE06": -3.11}, {"member": "n = 6 (Hf13Zr13Ti6O64)", "r²SCAN+rVV10": -2.7, "r²SCAN": -2.5, "PBEsol": -2.25, "LDA": -1.91, "HSE06": -2.58}, {"member": "n = 8 (Hf12Zr12Ti8O64)", "r²SCAN+rVV10": -2.65, "PBEsol": -2.16, "LDA": -1.88}, {"member": "n = 12 (Ti12Hf10Zr10O64)", "note": "No value in r²SCAN+rVV10. It relaxed to a structure nearer to the Pbcn phase."}], "agreement": {"margin": 0.015, "all methods": {"on_each_member's_sign": {"agree": 7, "disagree": 0}, "on_each_pair's_order": {"agree": 17, "disagree": 4}}, "PBEsol against r²SCAN+rVV10": {"on_each_member's_sign": {"agree": 7, "disagree": 0}, "on_each_pair's_order": {"agree": 19, "disagree": 2}, "mean_difference": 0.22, "mean_absolute_difference_as_percent_of_the_mean_size": 10.3, "mean_absolute_difference_in_changes_between_members_as_percent_of_their_mean_size": 32.1}, "LDA against r²SCAN+rVV10": {"on_each_member's_sign": {"agree": 7, "disagree": 0}, "on_each_pair's_order": {"agree": 19, "disagree": 2}, "mean_difference": 0.321, "mean_absolute_difference_as_percent_of_the_mean_size": 16.2, "mean_absolute_difference_in_changes_between_members_as_percent_of_their_mean_size": 72.5}, "r²SCAN against r²SCAN+rVV10": {"on_each_member's_sign": {"agree": 6, "disagree": 0}, "on_each_pair's_order": {"agree": 14, "disagree": 1}, "mean_difference": 0.135, "mean_absolute_difference_as_percent_of_the_mean_size": 7.7, "mean_absolute_difference_in_changes_between_members_as_percent_of_their_mean_size": 38.7}, "HSE06 against r²SCAN+rVV10": {"on_each_member's_sign": {"agree": 6, "disagree": 0}, "on_each_pair's_order": {"agree": 13, "disagree": 2}, "mean_difference": 0.05, "mean_absolute_difference_as_percent_of_the_mean_size": 16.7, "mean_absolute_difference_in_changes_between_members_as_percent_of_their_mean_size": 94.1}}}, {"quantity": "the polar phase's d33 with its plane clamped, in pm/V", "methods_and_checks": ["DFT, for one domain at 0 K, from structures that the learned potential PET-MAD proposed. Each functional has its own relaxations. Signs are for an axis along the polarisation, as counted from the fluorite structure. This quantity wasn't checked against measurements in HfO2 or ZrO2."], "members": [{"member": "n = 0 (Hf16Zr16O64)", "r²SCAN+rVV10": -3.88, "r²SCAN": -3.48, "PBEsol": -3.82, "LDA": -4.16, "HSE06": -3.32}, {"member": "n = 1 (Zr16Hf15TiO64)", "r²SCAN+rVV10": -4.32, "r²SCAN": -4.2, "PBEsol": -4.2, "LDA": -4.31, "HSE06": -3.97}, {"member": "n = 2 (Hf15Zr15Ti2O64)", "r²SCAN+rVV10": -4.72, "r²SCAN": -4.92, "PBEsol": -4.56, "LDA": -4.41, "HSE06": -4.46}, {"member": "n = 3 (Zr15Hf14Ti3O64)", "r²SCAN+rVV10": -6.8, "r²SCAN": -5.28, "PBEsol": -6.77, "LDA": -5.83, "HSE06": -4.5}, {"member": "n = 4 (Hf14Zr14Ti4O64)", "note": "Its own record lists a doubt. The polar phase's softest strain has a modulus of 75 GPa in r²SCAN+rVV10, 64 GPa in r²SCAN, 69 GPa in PBEsol, 83 GPa in LDA and 47 GPa in HSE06, so the constants d that involve it are uncertain.", "r²SCAN+rVV10": -6.18, "r²SCAN": -6.26, "PBEsol": -5.93, "LDA": -4.92, "HSE06": -9.17}, {"member": "n = 6 (Hf13Zr13Ti6O64)", "note": "Its own record lists a doubt. The polar phase's softest strain has a modulus of 61 GPa in r²SCAN+rVV10, 44 GPa in r²SCAN, 60 GPa in PBEsol, 82 GPa in LDA and 24 GPa in HSE06, so the constants d that involve it are uncertain.", "r²SCAN+rVV10": -8.08, "r²SCAN": -7.23, "PBEsol": -6.8, "LDA": -5.17, "HSE06": -7.62}, {"member": "n = 8 (Hf12Zr12Ti8O64)", "r²SCAN+rVV10": -7.66, "PBEsol": -6.25, "LDA": -5.02}, {"member": "n = 12 (Ti12Hf10Zr10O64)", "note": "No value in r²SCAN+rVV10. It relaxed to a structure nearer to the Pbcn phase."}], "agreement": {"margin": 0.05, "all methods": {"on_each_member's_sign": {"agree": 7, "disagree": 0}, "on_each_pair's_order": {"agree": 16, "disagree": 4, "too_close_to_tell": 1}}, "PBEsol against r²SCAN+rVV10": {"on_each_member's_sign": {"agree": 7, "disagree": 0}, "on_each_pair's_order": {"agree": 19, "disagree": 1, "too_close_to_tell": 1}, "mean_difference": 0.473, "mean_absolute_difference_as_percent_of_the_mean_size": 7.9, "mean_absolute_difference_in_changes_between_members_as_percent_of_their_mean_size": 31.4}, "LDA against r²SCAN+rVV10": {"on_each_member's_sign": {"agree": 7, "disagree": 0}, "on_each_pair's_order": {"agree": 19, "disagree": 2}, "mean_difference": 1.12, "mean_absolute_difference_as_percent_of_the_mean_size": 20.1, "mean_absolute_difference_in_changes_between_members_as_percent_of_their_mean_size": 73.9}, "r²SCAN against r²SCAN+rVV10": {"on_each_member's_sign": {"agree": 6, "disagree": 0}, "on_each_pair's_order": {"agree": 14, "disagree": 1}, "mean_difference": 0.435, "mean_absolute_difference_as_percent_of_the_mean_size": 9.3, "mean_absolute_difference_in_changes_between_members_as_percent_of_their_mean_size": 39.0}, "HSE06 against r²SCAN+rVV10": {"on_each_member's_sign": {"agree": 6, "disagree": 0}, "on_each_pair's_order": {"agree": 12, "disagree": 2, "too_close_to_tell": 1}, "mean_difference": 0.157, "mean_absolute_difference_as_percent_of_the_mean_size": 20.4, "mean_absolute_difference_in_changes_between_members_as_percent_of_their_mean_size": 91.8}}}, {"quantity": "the tetragonal phase's mean static permittivity", "methods_and_checks": ["DFT, for one domain at 0 K, from structures that the learned potential PET-MAD proposed. Each functional has its own relaxations. Against measurements, the static permittivity of stress-free cells in r²SCAN+rVV10 had errors of −31 to +145% (8 values) in HfO2 and its alloys and −11 to +27% (6 values) in ZrO2 and its alloys."], "members": [{"member": "n = 0 (Hf16Zr16O64)", "r²SCAN+rVV10": 60.2, "r²SCAN": 77.3, "PBEsol": 63.4, "LDA": 46.2, "HSE06": 62.9}, {"member": "n = 1 (Zr16Hf15TiO64)", "r²SCAN+rVV10": 57.9, "r²SCAN": 73.5, "PBEsol": 61.1, "LDA": 45.3, "HSE06": 61.1}, {"member": "n = 2 (Hf15Zr15Ti2O64)", "note": "In r²SCAN and HSE06 the tetragonal cell has distorted with the cell's own period, and only 50 to 63% of the Hf and Zr that could have eight bonds keep them. That can halve its permittivity. The other methods are in a less distorted form. In r²SCAN+rVV10 the tetragonal cell would deform if it were wholly free, so its permittivity is only that of a held cell. The other methods weren't tested for that.", "PBEsol": 60.9, "LDA": 50.1, "HSE06": 47.1}, {"member": "n = 3 (Zr15Hf14Ti3O64)", "note": "In r²SCAN+rVV10, r²SCAN, PBEsol and HSE06 the tetragonal cell has distorted with the cell's own period, and only 52 to 72% of the Hf and Zr that could have eight bonds keep them. That can halve its permittivity.", "r²SCAN+rVV10": 44.8, "r²SCAN": 42.1, "PBEsol": 36.3, "LDA": 46.6, "HSE06": 52.7}, {"member": "n = 4 (Hf14Zr14Ti4O64)", "note": "In every method the tetragonal cell has distorted with the cell's own period, and only 46 to 75% of the Hf and Zr that could have eight bonds keep them. That can halve its permittivity.", "r²SCAN+rVV10": 62.0, "PBEsol": 53.5, "LDA": 49.9, "HSE06": 46.7}, {"member": "n = 6 (Hf13Zr13Ti6O64)", "note": "In every method the tetragonal cell has distorted with the cell's own period, and only 19 to 58% of the Hf and Zr that could have eight bonds keep them. That can halve its permittivity. In r²SCAN+rVV10 the tetragonal cell would deform if it were wholly free, so its permittivity is only that of a held cell. The other methods weren't tested for that.", "PBEsol": 45.1, "LDA": 40.3, "HSE06": 30.5}, {"member": "n = 8 (Hf12Zr12Ti8O64)", "note": "No value in r²SCAN+rVV10. It distorted past our own limits for counting it as that phase."}, {"member": "n = 12 (Ti12Hf10Zr10O64)", "note": "In every method the tetragonal cell has distorted with the cell's own period, and only 50 to 65% of the Hf and Zr that could have eight bonds keep them. That can halve its permittivity.", "r²SCAN+rVV10": 45.6, "r²SCAN": 46.5, "PBEsol": 45.1, "LDA": 44.7}]}, {"quantity": "the monoclinic phase's mean static permittivity", "methods_and_checks": ["DFT, for one domain at 0 K, from structures that the learned potential PET-MAD proposed. Each functional has its own relaxations. Against measurements, the static permittivity of stress-free cells in r²SCAN+rVV10 had errors of −31 to +145% (8 values) in HfO2 and its alloys and −11 to +27% (6 values) in ZrO2 and its alloys."], "members": [{"member": "n = 0 (Hf16Zr16O64)", "r²SCAN+rVV10": 18.5, "r²SCAN": 18.8, "PBEsol": 19.4, "LDA": 18.5, "HSE06": 18.1}, {"member": "n = 1 (Zr16Hf15TiO64)", "r²SCAN+rVV10": 19.2, "r²SCAN": 19.5, "PBEsol": 20.0, "LDA": 19.0, "HSE06": 18.8}, {"member": "n = 2 (Hf15Zr15Ti2O64)", "r²SCAN+rVV10": 19.7, "r²SCAN": 20.1, "PBEsol": 20.6, "LDA": 19.5, "HSE06": 19.6}, {"member": "n = 3 (Zr15Hf14Ti3O64)", "r²SCAN+rVV10": 20.2, "r²SCAN": 20.5, "PBEsol": 21.0, "LDA": 20.0, "HSE06": 20.1}, {"member": "n = 4 (Hf14Zr14Ti4O64)", "r²SCAN+rVV10": 21.0, "r²SCAN": 21.3, "PBEsol": 21.7, "LDA": 20.6, "HSE06": 20.8}, {"member": "n = 6 (Hf13Zr13Ti6O64)", "r²SCAN+rVV10": 21.5, "r²SCAN": 21.9, "PBEsol": 22.1, "LDA": 21.1, "HSE06": 21.6}, {"member": "n = 8 (Hf12Zr12Ti8O64)", "r²SCAN+rVV10": 22.8, "r²SCAN": 23.4, "PBEsol": 23.4, "LDA": 22.2, "HSE06": 23.2}, {"member": "n = 12 (Ti12Hf10Zr10O64)", "r²SCAN+rVV10": 24.8, "r²SCAN": 25.9, "PBEsol": 24.9, "LDA": 23.7, "HSE06": 23.5}], "agreement": {"margin": 0.2, "all methods": {"on_each_member's_sign": {"agree": 8, "disagree": 0}, "on_each_pair's_order": {"agree": 28, "disagree": 0}}, "r²SCAN against r²SCAN+rVV10": {"on_each_member's_sign": {"agree": 8, "disagree": 0}, "on_each_pair's_order": {"agree": 28, "disagree": 0}, "mean_difference": 0.462, "mean_absolute_difference_as_percent_of_the_mean_size": 2.2, "mean_absolute_difference_in_changes_between_members_as_percent_of_their_mean_size": 11.0}, "PBEsol against r²SCAN+rVV10": {"on_each_member's_sign": {"agree": 8, "disagree": 0}, "on_each_pair's_order": {"agree": 28, "disagree": 0}, "mean_difference": 0.675, "mean_absolute_difference_as_percent_of_the_mean_size": 3.2, "mean_absolute_difference_in_changes_between_members_as_percent_of_their_mean_size": 11.4}, "LDA against r²SCAN+rVV10": {"on_each_member's_sign": {"agree": 8, "disagree": 0}, "on_each_pair's_order": {"agree": 28, "disagree": 0}, "mean_difference": -0.387, "mean_absolute_difference_as_percent_of_the_mean_size": 1.8, "mean_absolute_difference_in_changes_between_members_as_percent_of_their_mean_size": 15.4}, "HSE06 against r²SCAN+rVV10": {"on_each_member's_sign": {"agree": 8, "disagree": 0}, "on_each_pair's_order": {"agree": 28, "disagree": 0}, "mean_difference": -0.25, "mean_absolute_difference_as_percent_of_the_mean_size": 1.8, "mean_absolute_difference_in_changes_between_members_as_percent_of_their_mean_size": 22.5}}}]}